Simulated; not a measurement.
{"formula": "Hf2CuAs3", "space_group": "P-4m2", "property": "orbital make-up of the electronic states", "method": {"name": "r²SCAN, with Löwdin's projections of the states", "program": "our DFT code", "known_error": "In our tests on 61 crystals, our DFT code and VASP agreed within 0.05 eV on a centre and 1 point on a share nine times in ten, but another choice of orbitals often changes a share by 10 to 60% of itself, and typically moves a centre by 0.1 eV, or by 0.3 for an early metal's d and 0.7 for a metal's p."}, "notes": ["Our DFT code projects the states on free atoms' orbitals, made orthogonal by Löwdin's method, and our own script averages over energy, so counts and shares are approximate.", "A shell's centre is the mean energy of the middle 80% of its filled states, over all its element's atoms, and its marks are the means around their 10% and 90% points. Its count includes its share of the bonds, so a formally empty shell has one too.", "Energies are from the Fermi level, and states are counted down to −12 eV, or −17 for Hf 5d, As 4s and As 4p. A shell may have gaps between its marks, so its centre is a mean and needn't be a level. Weight in a distant band can pull a mark far out, and the centre too.", "Densities of states are of both spins, and are converged to about 5%, except beside narrow peaks and in dips. Those at the Fermi level are averaged over about 0.1 eV, so beside a steep edge they take in its tail.", "The rest of the states lies in shells that aren't named, such as most elements' outer s, or in no orbital, as between the atoms. Most metals' empty p shells aren't projected on, so their neighbours' counts and shares take in part of that weight.", "These states are calculated without spin–orbit coupling, which would split Hf 5d."], "values": {"filled_shells": {"Hf 5d": {"electrons_per_atom": 3.0, "centre_eV": null, "lower_mark_eV": null, "upper_mark_eV": -0.7}, "Cu 3d": {"electrons_per_atom": 9.7, "centre_eV": -3.17, "lower_mark_eV": -4.2, "upper_mark_eV": -2.0}, "As 4s": {"electrons_per_atom": 1.6, "centre_eV": -11.1, "lower_mark_eV": -12.4, "upper_mark_eV": -7.4}, "As 4p": {"electrons_per_atom": 3.7, "centre_eV": -3.13, "lower_mark_eV": -5.6, "upper_mark_eV": -1.0}}, "states_at_the_fermi_level_per_eV_per_atom": 0.32, "mean_states_per_eV_per_atom_in_ranges_from_the_fermi_level": {"−1.5 to 0 eV": 0.48, "−0.3 to 0 eV": 0.33, "0 to 0.3 eV": 0.34, "0 to 1.5 eV": 0.35}, "shares_at_the_fermi_level_percent": {"Hf 5d": 46, "As 4p": 35, "Cu 3d": 7, "As 4s": 1, "the rest": 11}, "states_at_the_fermi_level_per_eV_per_atom_of_its_element": {"Hf 5d": 0.43, "Cu 3d": 0.14, "As 4s": 0.007, "As 4p": 0.22}}, "structure": {"cell": {"a": 3.676, "c": 8.005}, "sites": [["Hf", "2g", 0, 0.5, 0.2735], ["Cu", "1a", 0, 0, 0], ["As", "1b", 0.5, 0.5, 0], ["As", "2g", 0, 0.5, 0.6299]], "relaxed_in": "r²SCAN", "starting_structure": "a calculated one from the Alexandria database"}, "ground_state": {"method": "r²SCAN", "program": "our DFT code", "energy_above_hull_meV_per_atom": 77, "magnetic_order": "none"}, "notes_on_the_results": {"notes": ["Part of Hf 5d lies far down, among the s bands, which pull its lower mark down to −9.0 eV, and can pull its centre too, which comes out at −3.04 eV, so neither is given as a value.", "Within 1.5 eV of the Fermi level the density of states, per eV and atom and averaged over about 0.1 eV, is highest (1.03) at the lower end of that range. Within 1.5 eV of the Fermi level it is lowest (0.21) at +1.40 eV."]}, "run_times": {"this_property": ["Our DFT code, r²SCAN single point with density of states (6 atoms, 500 k-points, 2,592-point k-mesh for the density of states): 73 s on 4 vCPUs (AMD EPYC)."]}}